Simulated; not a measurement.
{"formula": "ScAsSe", "space_group": "Pnma", "property": "band gap under pressure", "method": {"name": "r²SCAN, from cells of slightly less and more volume with the shape and atoms relaxed, at 0 K", "program": "dft", "known_error": "In our tests of r²SCAN on nine mostly stiff crystals without moments, the gap's dE/d ln V was on average 1.0 eV from the measured one and its dE/dP 7 meV per GPa, though a soft crystal's error per GPa can be many times that."}, "caution": "Some of these results are doubtful; see the notes after them.", "structure": {"cell": {"a": 6.941, "b": 3.717, "c": 9.21}, "sites": [["Sc", "4c", 0.2229, 0.25, 0.164], ["As", "4c", 0.1069, 0.25, 0.4592], ["Se", "4c", 0.076, 0.25, 0.8462]], "relaxed_in": "r²SCAN", "starting_structure": "a calculated one from the Alexandria database"}, "values": {"gap_slope_with_pressure_meV_per_GPa": -16.2, "gap_slope_with_log_volume_eV": 1.33, "least_direct_gap_slope_with_log_volume_eV": 0.23, "hydrostatic_bulk_modulus_GPa": 82.1}, "ground_state": {"method": "r²SCAN", "program": "dft", "energy_above_hull_meV_per_atom": 87, "band_gap_eV": 0.19, "magnetic_order": "none"}, "notes_on_the_results": {"notes": ["With 1% less and more volume (steps of 0.01 in ln V), and the shape and atoms relaxed, the pressure changes by +0.85 and −0.79 GPa, which is a bulk modulus of 82.1 GPa. Each 1% of volume changes a by 0.24%, b by 0.24% and c by 0.52%.", "The r²SCAN gap changes by −13 meV when squeezed and by +14 meV when stretched, so dE/d ln V is 1.33 eV and dE/dP is −16.2 meV per GPa.", "The least direct gap changes by −2 meV when squeezed and by +3 meV when stretched, so its dE/d ln V is 0.23 eV and its dE/dP is −2.8 meV per GPa.", "A slope of under 1 eV in the volume is within the method's error, so even its sign is unsure.", "The remaining notes are on the crystal's structure and ground state.", "Another structure of this formula, one built by analogy in space group P4/nmm, lies 24 meV per atom below the crystal.", "In r²SCAN, a gap as narrow as this crystal's is often half the real one, or less."]}, "run_times": {"this_property": ["r²SCAN relaxation in a fixed cell, 8 runs (12 atoms, 168 k-points): from 10 s (1 step) to 24 s (5 steps) on 16 vCPUs (AMD EPYC), summing to 1.9 min.", "r²SCAN single point with band energies, 3 runs (12 atoms, 108 k-points): from 12 s (bands at 121 k-points) to 13 s (bands at 129 k-points) on 16 vCPUs (AMD EPYC), summing to 37 s.", "Together these used 41 vCPU-minutes."]}}